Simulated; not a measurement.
{"formula": "Sr4SnBiO", "space_group": "Cmcm", "property": "magnetic ground state among collinear orders", "method": {"name": "r²SCAN+rVV10", "program": "dft", "known_error": "On metals with no moment on V to Ni or in an f shell in our tests, it told rightly whether a magnet has a net moment or is an antiferromagnet in 4 of 7, gave moments to 7 of 18 that have no magnetic order, and made weak magnets' moments several times too large. Its competing phases and elements may have used any of our builds. Put on one zero, their energies agreed within 0.13 meV per atom in nine of ten, but about one magnetic run in fifty ended in another state."}, "notes": ["The moments are spins alone, and a site's is that within a sphere whose radius is about 0.4 of its atom's shortest bond.", "The values with spin–orbit coupling rest on a further run, with no atom moved and the spins started along c. All the others leave it out."], "caution": "Some of these results are doubtful; see the notes after them.", "structure": {"cell": {"a": 7.118, "b": 17.226, "c": 7.103}, "sites": [["Sr", "4c", 0, 0.0844, 0.25], ["Sr", "4c", 0, 0.4155, 0.25], ["Sr", "8d", 0.25, 0.25, 0], ["Sn", "4c", 0, 0.887, 0.25], ["Bi", "4c", 0, 0.6122, 0.25], ["O", "4c", 0, 0.2493, 0.25]], "relaxed_in": "r²SCAN+rVV10", "starting_structure": "a calculated one from the Alexandria database"}, "values": {"magnetic_order": "antiferromagnetic", "kind_of_order_is_decided_in_this_method": false, "net_moment_μB_per_formula_unit": 0.0, "site_moments_μB": {"Sn": [0.21, -0.21]}, "with_spin_orbit": {"sizes_of_spin_moments_μB": {"Sn": 0.12}}, "without_it_on_the_same_k_points": {"sizes_of_spin_moments_μB": {"Sn": 0.19}}, "list_of_orders": [{"order": "spins opposed in half of the Sn–Sn pairs at 5.29 Å and half at 6.90 Å", "energy_meV_per_magnetic_atom": -3.7}, {"order": "the ground state's order (spins opposed in none of the Sn–Sn pairs at 5.29 Å and all at 6.90 Å)", "energy_meV_per_magnetic_atom": -3.3}, {"order": "parallel spins", "energy_meV_per_magnetic_atom": -1.7}, {"order": "no moments", "energy_meV_per_magnetic_atom": 0}]}, "ground_state": {"method": "r²SCAN+rVV10", "program": "dft", "energy_above_hull_meV_per_atom": 97}, "notes_on_the_results": {"notes": ["By their coarse meshes of k-points, the list's energies can be several meV off.", "The magnetic order is undecided, since the lowest states are too close to rank with confidence. One of them has a net moment of 0.6 μB per formula unit, and the values are for another. Spins are parallel out to 5.27 Å, and opposed in all of the Sn–Sn pairs at 6.90 Å and in none at 7.10 Å. The spins form alternating (100) layers, 3.6 Å apart. Only some starts reach its moments, and DFT often gives such a metal moments that the real one lacks, so this one's may not be real.", "This is the lowest state found from nine collinear starts. The list's distances and energies, per Sn, are from rougher runs with fewer k-points, on the structure relaxed from parallel spins. With the full k-points, and relaxed only where that promised a gain, this state lies 2.0 meV per Sn below parallel spins. The order that is lowest in the list has no final run to set against this one, so the pattern of the opposed spins is in doubt."]}}